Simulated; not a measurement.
{"step": "CH2C(CH)CH* → CH2C(C)CH* + H*", "face": "CsCl-type RuSi(110)", "about": "Part of a network of reactions for the thermal atomic layer deposition of RuSi on itself. The slab was cut from the crystal at rev-vdW-DF2's lattice (a = 2.931 Å), and is 6.3 Å thick, with its lowest 50% of atoms held and Ru and Si outermost. In rev-vdW-DF2 it had the lowest surface energy of 8 endings of 5 low-index faces that aren't polar, each in its smallest cell, at chemical potentials midway between those of the film's equilibria with its two neighbouring solids. In rev-vdW-DF2's tests of this slab with Cl, CO and an adatom, a finer k-mesh than the energies' moved an energy of adsorption by up to 0.03 eV (1.5%), a wider cell (where the site was the same) by 0.02 eV (1.1%), and more held layers by 0.04 eV (2.2%), where the percentages are of those energies' mean size. The film is taken to be this form of the crystal, though it may grow in another, or be amorphous.", "method": "Plane-wave PAW DFT in our DFT code. rev-vdW-DF2 made the structures and vibrations, from starts that learned potentials proposed, and r²SCAN+rVV10, optB88-vdW and RPBE are single points on those structures. optB88-vdW is close kin to rev-vdW-DF2, so their agreement shows little, and RPBE has no dispersion, so it binds large fragments too weakly. A star marks what is adsorbed. Each fragment is alone in its cell on a clean face, where a film that grows is crowded and rough. Energies are electronic, with no zero-point energy unless they say so. The slab is Ru32Si32, with its lowest 32 atoms held, in a cell of 0.97 nm² by 22.5 Å, with a dipole correction. Its k-mesh is 2×2 shifted for structures and 3×3 for energies, which are extrapolated from a Gaussian smearing of 0.2 eV. Each energy had a search for lower electronic states. rev-vdW-DF2's also tested for a magnet, and the other methods have spin only where it found one. Wavenumbers are with the slab held still, so by the reduced mass the stretch of a bond to one of its atoms is too low, by up to about half where that atom is much the lighter. Reactants and products are each at their lowest found, and apart, from runs that aren't among those timed here. Atoms count as bonded within 1.22 times the sum of their covalent radii plus 0.1 Å, and hollows of different stacking aren't told apart.", "search": "The learned potential PET-MAD began 18 scans and 40 guesses with the bonds half made, and refined the lowest, which it also tried at 24 other places. Another learned potential climbed from 32 copies of the lowest tops. DFT tried 3 of the lowest paths, and a lower one may exist. Moves between sites and conformers are taken to be faster than the step. One calculator jumped between all these structures, which is the likely cause of any warning on its trajectory's energy.", "known_errors": ["Against 15 barriers of small molecules on Ru, Rh, Ir and NiAl, derived from measurements (three are those of functionals that match molecular beams, one of them RPBE), the mean absolute error was 0.41 eV (46% of the mean size) in rev-vdW-DF2, 0.50 (55%) in r²SCAN+rVV10, 0.35 (39%) in optB88-vdW and 0.16 (18%) in RPBE. On average rev-vdW-DF2 put the 7 from the gas 0.56 eV (77%) too low, the 5 splittings on the surface 0.29 eV (31%) too low and the 3 recombinations 0.28 eV (22%) too high. In rev-vdW-DF2, 29 differences between them of over 0.2 eV (0.87 on average) were 58% off, and 86% had the right sign. So rev-vdW-DF2 missed our pass mark (0.2 eV and 25%, with differences under 50% off and 85% right in sign). RPBE met it. Trends between faces are barely tested. No measured case had a halogen, a precursor or a large ligand, or was on Mo or a silicide.", "A random 162 steps were searched again on PET-MAD alone, about three times as hard and from another seed. In rev-vdW-DF2 its top was over 0.1 eV lower (about 14% of a typical barrier) in 24, and that much higher in 11. Only 10 of the lower ones were converged saddles that lead to the products, and those were at most 0.5 eV lower.", "As a test of the program alone, VASP made r²SCAN+rVV10 single points on the same structures for 1099 steps of smaller fragments without spin. Its barriers differed from our DFT code's by a mean 0.004 eV (0.6% of their mean size), and by at most 0.03."], "outcome": "The top is a saddle that was converged on DFT's forces, with a negative curvature along its mode. DFT relaxations from its two sides gave the structures before and after it. Those could stop at 0.05 eV/Å, so either may be a shelf and no true minimum.", "top_above_the_reactants_eV": {"rev-vdW-DF2": 0.56, "r²SCAN+rVV10": 0.66, "optB88-vdW": 0.61, "RPBE": 0.62, "range": "0.10 eV, 16% of their mean size (0.10 eV without RPBE)"}, "reaction_energy_eV": {"rev-vdW-DF2": 0.33, "r²SCAN+rVV10": 0.42, "optB88-vdW": 0.35, "RPBE": 0.36, "range": "0.09 eV, 25% of their mean size (0.09 eV without RPBE)", "signs": "agree"}, "rates": {"about": "By transition-state theory, at kT/h over the highest in free energy of the top and the two sides, with no tunnelling, diffusion or count of equivalent paths. Where two fragments meet, a constant is per site, and is to be multiplied by both coverages. The adsorbate's atoms vibrate harmonically on a rigid slab, with imaginary modes and those under 50 cm⁻¹ raised to that, which understates the entropy of what is loosely bound.", "°C": [200, 300, 400], "forward": {"rev-vdW-DF2_zero_point_change_to_the_top_eV": -0.11, "rev-vdW-DF2_prefactor_over_the_top_at_300_°C_per_s": "6.0e+12", "log10_rate_constant_per_s": {"rev-vdW-DF2": [7.9, 8.8, 9.4], "r²SCAN+rVV10": [6.9, 8.0, 8.7], "optB88-vdW": [7.4, 8.4, 9.1], "RPBE": [7.4, 8.3, 9.1], "range": [1.0, 0.8, 0.7], "range_without_RPBE": [1.0, 0.8, 0.7]}}, "backward": {"rev-vdW-DF2_zero_point_change_to_the_top_eV": -0.01, "rev-vdW-DF2_prefactor_over_the_top_at_300_°C_per_s": "4.9e+12", "log10_rate_constant_per_s": {"rev-vdW-DF2": [10.3, 10.7, 11.0], "r²SCAN+rVV10": [10.2, 10.7, 11.0], "optB88-vdW": [10.0, 10.5, 10.8], "RPBE": [10.0, 10.5, 10.8], "range": [0.3, 0.2, 0.2], "range_without_RPBE": [0.3, 0.2, 0.2]}}}, "in_rev-vdW-DF2": {"apart": {"CH2C(CH)CH*": "C to 1 Ru and 1 Si (×2); C to 1 Ru (×2)", "CH2C(C)CH*": "C to 2 Ru and 1 Si; C to 1 Ru (×2); C to 1 Ru and 1 Si", "H*": "H to 1 Ru"}, "along_the_path": {"before": {"eV_against_the_top_on_the_structures_mesh": -0.62, "parting_C1–H2_Å": 1.11, "bonded": "C to 2 Ru and 1 Si; C to 1 Ru (×2); C to 1 Ru and 1 Si"}, "top": {"eV_against_the_top_on_the_structures_mesh": 0.0, "parting_C1–H2_Å": 1.68, "bonded": "C to 2 Ru and 1 Si; H to 1 Ru; C to 1 Ru (×2); C to 1 Ru and 1 Si"}, "after": {"eV_against_the_top_on_the_structures_mesh": -0.23, "parting_C1–H2_Å": 2.46, "bonded": "C to 2 Ru and 1 Si; H to 1 Ru; C to 1 Ru (×2); C to 1 Ru and 1 Si"}}, "at_the_top": {"bonds_to_the_slab_Å": {"C1–Si(s)": [1.83], "C1–Ru(s)": [2.09, 2.16], "H2–Ru(s)": [1.68], "C3–Ru(s)": [2.08], "C4–Si(s)": [1.86], "C4–Ru(s)": [2.28], "C6–Ru(s)": [2.33]}, "own_bonds_Å": {"C1–C3": 1.45, "C3–C4": 1.47, "C4–H5": 1.1, "C3–C6": 1.43, "C6–H7": 1.09, "C6–H8": 1.09}, "bader_charge_e": -1.83, "bader_charges_e": {"C1": -0.95, "H2": -0.06, "C3": -0.04, "C4": -0.82, "H5": 0.04, "C6": -0.11, "H7": 0.05, "H8": 0.06}, "work_function_eV": {"clean": 5.14, "with_it": 4.56}, "d_band_centre_of_the_bonded_atoms_when_clean_eV": -1.33, "largest_move_of_a_slab_atom_Å": 0.35, "wavenumbers_cm-1": "785i 227 245 280 370 397 479 537 661 694 742 775 802 929 960 1029 1154 1238 1317 1430 1788 2970 3032 3127", "structure_Å": "C1 0.00 0.00 1.08; H2 1.46 0.61 1.65; C3 -0.32 -1.14 1.92; C4 -1.53 -1.89 1.57; H5 -1.67 -2.80 2.17; C6 0.78 -1.97 2.29; H7 0.58 -2.94 2.75; H8 1.75 -1.52 2.52; Si(s) -1.19 0.84 -0.03; Ru(s) 0.17 -1.89 0.05; Ru(s) 1.70 0.55 0.00; Si(s) -2.74 -1.54 0.20"}}, "run_times": ["a search for a fragment's poses with the learned potential PET-MAD (72 atoms): 291 s on 16 vCPUs (AMD EPYC).", "a search for a step's saddles with the learned potential PET-MAD (72 atoms): 708 s on 16 vCPUs (Intel Xeon).", "rev-vdW-DF2 search for a saddle and its ends in our DFT code, with the learned potential PET-MAD choosing the steps, 2 runs (72 atoms): 264 to 829 s each on 16 vCPUs (AMD EPYC, Intel Xeon).", "rev-vdW-DF2 relaxation of a slab in our DFT code (64 atoms): 22 s on 16 vCPUs (AMD EPYC).", "rev-vdW-DF2 single point on a slab in our DFT code, with a search for lower electronic states, 3 runs (64 to 72 atoms): 13 to 226 s each on 16 vCPUs (AMD EPYC, Intel Xeon).", "r²SCAN+rVV10 single point on a slab in our DFT code, with a search for lower electronic states, 2 runs (64 to 72 atoms): 57 to 101 s each on 16 vCPUs (AMD EPYC).", "optB88-vdW single point on a slab in our DFT code, with a search for lower electronic states, 2 runs (64 to 72 atoms): 24 to 25 s each on 16 vCPUs (AMD EPYC).", "RPBE single point on a slab in our DFT code, with a search for lower electronic states, 2 runs (64 to 72 atoms): 15 to 18 s each on 16 vCPUs (AMD EPYC).", "searches for saddles and their ends with a learned potential, and not DFT (72 atoms): 15 s on one shared H100.", "rev-vdW-DF2 force constants of an adsorbate by finite differences in our DFT code, 2 runs (72 atoms): 174 to 308 s each on 16 vCPUs (AMD EPYC, Intel Xeon)."]}